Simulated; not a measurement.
{"formula": "CH3N5OZn", "space_group": "Pbcm", "property": "Bader charges", "method": {"name": "r²SCAN+rVV10, with Bader's analysis of the density", "program": "our DFT code", "known_error": "In our tests on over 100 crystals, our DFT code's and VASP's mean charges of an element differed by 0.01 e in the median, and by about 0.3 e at most, in perchlorates, where our DFT code's match a calculation with all the electrons."}, "notes": ["Sites are numbered by element in the order of the structure's list, and are given only where an element's atoms differ by 0.05 e or more.", "A Bader charge is not an oxidation state: in a salt it's usually smaller, and in an alloy it also counts how the atoms share the space.", "Our own script averages the atoms' charges, and gives any maximum of the density on a bond between two like atoms of a non-metal or metalloid to those atoms.", "The remaining notes are on the crystal's structure and ground state.", "The gap in r²SCAN+rVV10 is typically 20 to 30% too narrow, by our tests."], "values": {"mean_charges_e": {"Zn": 1.32, "C": 1.65, "O": -1.26, "N": -0.66, "H": 0.53}, "charges_of_unlike_sites_e": {"N1": -0.85, "N2": -0.83, "N3": -0.17, "N4": -1.34, "N5": -0.11, "H1": 0.59, "H2": 0.48, "H3": 0.5}, "mean_basin_volumes_Å3": {"Zn": 11.1, "C": 4.7, "O": 16.4, "N": 13.1, "H": 2.6}}, "structure": {"cell": {"a": 6.252, "b": 10.347, "c": 6.512}, "sites": [["Zn", "4d", 0.25, 0.2135, 0.25], ["C", "4d", 0.0489, 0.4753, 0.25], ["O", "4c", 0.4008, 0.25, 0], ["N", "4d", 0.0192, 0.3467, 0.25], ["N", "4d", 0.1441, 0.0333, 0.25], ["N", "4d", 0.1959, 0.828, 0.25], ["N", "4d", 0.2372, 0.5357, 0.25], ["N", "4d", 0.2912, 0.9378, 0.25], ["H", "4c", 0.5545, 0.25, 0], ["H", "4d", 0.2415, 0.6337, 0.25], ["H", "4d", 0.3769, 0.4854, 0.25]], "relaxed_in": "r²SCAN+rVV10", "starting_structure": "a measured one from the Crystallography Open Database"}, "ground_state": {"method": "r²SCAN+rVV10", "program": "our DFT code", "energy_above_hull_meV_per_atom": 152, "magnetic_order": "none"}, "run_times": {"this_property": ["Our DFT code, r²SCAN+rVV10 single point with Bader charges (44 atoms, 90 k-points): 18 s on 16 vCPUs (AMD EPYC)."]}}